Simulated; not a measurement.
{"formula": "Y3AlO6", "space_group": "Cmc2_1", "property": "elastic stiffness", "method": {"name": "r²SCAN, from the stresses under strains of about 1% with the atoms relaxed, at 0 K", "program": "dft", "known_error": "In our tests of r²SCAN on semiconductors and insulators without moments, the bulk modulus was typically 6% from the measured one (167 crystals), and the shear modulus 4%, mostly too high (57)."}, "notes": ["The constants are the independent ones, in Voigt's notation, with x along a and y in the plane of a and b.", "The first three moduli are a polycrystal's, as Hill's means of Reuss's and Voigt's bounds, and they give the sound speeds and the Debye temperature. The hydrostatic bulk modulus is a single crystal's, in the limit of zero pressure. The minimum conductivity is Cahill's estimate of what vibrations alone would carry in the same solid fully disordered, at high temperature, and isn't the crystal's.", "An elastically stable crystal can still have unstable vibrations.", "The remaining notes are on the crystal's structure and ground state.", "The gap in r²SCAN is typically 20 to 30% too narrow, by our tests."], "caution": "The crystal's structure or ground state is in some doubt; see the notes after the results.", "structure": {"cell": {"a": 8.818, "b": 11.051, "c": 5.355}, "sites": [["Y", "4a", 0, 0.1032, 0], ["Y", "8b", 0.1927, 0.3941, 0.0447], ["Al", "4a", 0, 0.3056, 0.5813], ["O", "4a", 0, 0.2864, 0.2539], ["O", "4a", 0, 0.4548, 0.7065], ["O", "8b", 0.153, 0.238, 0.7453], ["O", "8b", 0.1605, 0.0157, 0.2738]], "relaxed_in": "r²SCAN", "starting_structure": "a calculated one from the Materials Project"}, "values": {"bulk_modulus_GPa": 152, "shear_modulus_GPa": 71.0, "young_modulus_GPa": 184, "poisson_ratio": 0.3, "elastically_stable": true, "elastic_constants_GPa": {"C11": 271, "C12": 80.0, "C13": 94.7, "C22": 252, "C23": 95.9, "C33": 316, "C44": 65.2, "C55": 58.6, "C66": 52.8}, "density_g_per_cm3": 4.96, "hydrostatic_bulk_modulus_GPa": 151, "bulk_modulus_bounds_GPa": [151, 153], "shear_modulus_bounds_GPa": [68.8, 73.2], "universal_anisotropy_index": 0.33, "bulk_over_shear_modulus": 2.15, "young_moduli_along_x_y_z_GPa": [231, 212, 263], "linear_compressibilities_along_x_y_z_per_TPa": [2.34, 2.59, 1.68], "longitudinal_sound_speed_km_per_s": 7.06, "transverse_sound_speed_km_per_s": 3.78, "mean_sound_speed_km_per_s": 4.22, "debye_temperature_K": 534, "minimum_lattice_thermal_conductivity_W_per_m_K": 1.5}, "ground_state": {"method": "r²SCAN", "program": "dft", "energy_above_hull_meV_per_atom": 15, "magnetic_order": "none"}, "notes_on_the_results": {"notes": ["The remaining notes are on the crystal's structure and ground state.", "Learned potentials relaxed some other structures of this formula and put them higher, and DFT didn't calculate them, so one may still be lower."]}, "run_times": {"this_property": ["r²SCAN relaxation in a fixed cell for the elastic constants, 6 runs (20 atoms, 80 k-points): from 33 s (3 steps) to 2.1 min (5 steps) on 4 vCPUs, summing to 8.2 min.", "r²SCAN relaxation in a fixed cell for the elastic constants (20 atoms, 80 k-points, 5 steps): 22 s on 16 vCPUs (AMD EPYC).", "Together these used 39 vCPU-minutes."]}}